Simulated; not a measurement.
{"material": "amorphous Al₄₇Si₂₄Y₁₉Ti₁₀ oxide", "family": "silicate glasses and oxynitrides", "design": {"base": "Al", "second": "Si", "second_percent": 24, "third": "Y", "third_percent": 19, "fourth": "Ti", "fourth_percent": 10, "nitrogen": 0}, "nominal_atomic_percent": {"Al": 17.6, "O": 62.55, "Si": 8.99, "Ti": 3.75, "Y": 7.12}, "method": "One cell of this glass, which learned potentials quenched from the melt and DFT then relaxed. One cell's values scatter about the glass's. Springs kept the hot anions from pairing. So fast a quench leaves more disorder than a real glass has, and the composition may really crystallise or unmix. VASP then calculated the cells in r²SCAN+rVV10 at one k-point, without spin. A cell counts as relaxed if no force is over 0.15 eV/Å. A learned potential proposes how the ions follow a strain or a field, and directions in which it slides are pinned. That can leave one cell's modulus a fifth too high. The moduli are Voigt's averages, an upper bound. Neighbours are counted within 1.32 times the cation's usual distance to its three nearest anions, and their means are over the cations. The mean bond length averages each kind of bond's median. The formation energy is from the elements' crystals and molecules, whose runs had their own cutoff and k-meshes, with no correction. The electrons' responses are plain r²SCAN's. The spectrum is of independent electrons on a finer mesh, with the empty bands raised by HSE06's shift. Tauc's line is fitted where α is 30,000 to 100,000 per cm, and no gap is given where it ends well below the cells' lowest transitions. The index is at 633 nm, from ε∞ in a finite field, with that spectrum's dispersion.", "check_against_measurements": {"summary": "Against measurements on dense films and bulk glasses of oxides and oxynitrides, this method's mean error, and its root-mean-square error in a change, were: density 1% low and 5% (45 cases); Young's modulus 18% low and 21% (29 cases); index 1% high and 3% (34 cases); dielectric constant κ 3% low and 37% (76 cases); Tauc gap 13% low and 23% (31 cases, and 1 with no value). Over amorphous materials of all sorts, they were 1% high and 2% for 50 bond lengths, and 1% high and 13% for 53 coordination numbers. No formation energy or thermal conductivity was compared.", "properties": {"density": {"bar": "met", "least_change_taken_as_resolved": "12%"}, "Young's modulus": {"bar": "missed, with an error in a change of 21% (23% among films), against a bar of 11% and 64% for predicting no change", "least_change_taken_as_resolved": "26%"}, "refractive index": {"bar": "missed, with an error in a change of 4.1% among films, against a bar of 3.5% and 19% for predicting no change", "least_change_taken_as_resolved": "7%"}, "dielectric constant κ": {"bar": "missed, with an error in a change of 37% (45% among films), against a bar of 15% and 90% for predicting no change", "least_change_taken_as_resolved": "45%"}, "Tauc gap": {"bar": "missed, with an error in a change of 23%, against a bar of 9% and 39% for predicting no change", "least_change_taken_as_resolved": "26%"}, "mean bond length": {"bar": "missed, with an error in a change of 2.7% among films, against a bar of 2% and 22% for predicting no change", "least_change_taken_as_resolved": "4%"}, "mean coordination number": {"bar": "missed, with an error in a change of 13% (15% among films), against a bar of 10% and 69% for predicting no change", "least_change_taken_as_resolved": "17%"}}}, "atoms_in_the_cell": {"Al": 17, "O": 62, "Si": 9, "Ti": 4, "Y": 7}, "density_g_per_cm3": 3.342, "youngs_modulus_gpa": 96.147, "mean_coordination": 4.811, "mean_bond_length_angstrom": 1.916, "formation_energy_ev_per_atom": -3.286, "static_dielectric_constant": 9.525, "refractive_index": 1.741, "tauc_gap_ev": 4.914, "bulk_modulus_gpa": 75.128, "shear_modulus_gpa": 37.361, "electronic_dielectric_constant": 2.962, "hse06_gap_between_levels_at_gamma_ev": 4.432, "failures": [], "structure_from_the_learned_potential": {"cubic_cell_side_angstrom": 10.781, "positions_angstrom": {"Al": [[2.19, 9.835, 2.621], [8.166, 4.753, 2.147], [3.581, 8.024, 9.093], [4.849, 2.52, 8.278], [3.019, 5.162, 1.706], [0.615, 4.113, 2.76], [8.451, 2.95, 4.922], [9.494, 8.946, 1.813], [0.05, 6.39, 1.11], [6.702, 2.697, 0.478], [9.144, 5.988, 4.379], [8.957, 8.408, 6.893], [4.851, 10.396, 7.832], [7.967, 10.163, 4.47], [1.886, 1.435, 8.88], [4.127, 2.576, 0.091], [2.463, 4.128, 7.517]], "O": [[8.854, 0.343, 9.072], [1.896, 6.427, 4.929], [5.907, 0.997, 7.989], [8.518, 3.297, 3.108], [3.866, 7.068, 10.565], [4.179, 9.616, 9.174], [7.572, 7.72, 7.841], [9.542, 5.875, 7.946], [6.402, 9.291, 4.172], [8.011, 1.508, 0.598], [4.28, 5.445, 4.857], [4.8, 7.117, 8.107], [8.447, 9.903, 6.156], [1.497, 8.724, 3.708], [1.029, 0.325, 2.13], [9.102, 7.203, 5.633], [5.468, 0.914, 4.921], [8.271, 1.145, 4.441], [5.681, 9.221, 6.753], [4.46, 2.673, 6.55], [3.825, 6.632, 2.289], [1.008, 1.019, 10.353], [3.593, 10.578, 3.49], [3.533, 1.766, 9.354], [1.487, 10.678, 8.115], [8.161, 7.979, 1.285], [5.508, 8.376, 1.512], [1.837, 8.035, 9.027], [6.398, 6.64, 6.019], [10.466, 5.483, 3.383], [7.066, 2.741, 6.096], [9.564, 10.283, 0.603], [5.718, 2.973, 9.804], [10.628, 6.681, 10.107], [3.981, 4.3, 0.568], [3.9, 8.244, 4.775], [5.34, 1.95, 1.294], [2.92, 9.047, 1.247], [7.668, 5.995, 3.32], [2.805, 2.03, 1.226], [0.308, 2.806, 4.072], [7.041, 9.845, 10.63], [9.123, 9.876, 3.205], [3.943, 4.174, 8.413], [8.639, 4.671, 5.494], [0.146, 8.11, 1.409], [7.119, 5.029, 8.355], [7.102, 4.368, 0.768], [5.428, 3.254, 4.055], [0.26, 2.726, 1.538], [6.617, 7.099, 10.301], [2.118, 3.963, 5.753], [3.596, 10.61, 6.525], [9.692, 2.339, 6.279], [2.524, 4.258, 3.251], [9.405, 5.352, 1.061], [1.442, 2.668, 7.74], [1.247, 0.659, 5.64], [1.753, 8.775, 6.249], [10.242, 8.528, 8.062], [1.331, 5.248, 1.364], [1.591, 5.565, 7.92]], "Si": [[5.6, 2.498, 5.453], [2.26, 7.997, 4.888], [1.985, 10.346, 6.596], [2.77, 5.06, 4.725], [6.036, 7.691, 7.21], [8.288, 0.117, 10.546], [3.978, 7.857, 1.196], [1.283, 1.554, 1.084], [6.809, 8.351, 0.51]], "Ti": [[4.816, 9.952, 4.844], [8.018, 5.711, 6.934], [0.461, 6.805, 8.411], [0.658, 2.4, 5.809]], "Y": [[8.038, 1.004, 7.19], [5.228, 5.341, 9.706], [8.478, 5.943, 9.963], [0.408, 9.51, 9.785], [5.634, 6.803, 3.949], [9.503, 1.324, 2.604], [4.156, 1.9, 3.059]]}}, "structure_relaxed_by_dft": {"cubic_cell_side_angstrom": 10.774, "positions_angstrom": {"Al": [[2.186, 9.823, 2.616], [8.131, 4.748, 2.131], [3.595, 8.004, 9.08], [4.836, 2.522, 8.266], [3.013, 5.147, 1.704], [0.611, 4.12, 2.756], [8.452, 2.964, 4.918], [9.511, 8.953, 1.827], [0.034, 6.366, 1.137], [6.691, 2.682, 0.474], [9.148, 6.018, 4.35], [8.979, 8.406, 6.897], [4.849, 10.389, 7.827], [7.978, 10.152, 4.484], [1.869, 1.434, 8.879], [4.121, 2.559, 0.088], [2.471, 4.12, 7.51]], "O": [[8.819, 0.367, 9.053], [1.887, 6.422, 4.948], [5.887, 1.01, 7.962], [8.499, 3.3, 3.102], [3.88, 7.051, 10.555], [4.189, 9.597, 9.168], [7.589, 7.698, 7.833], [9.554, 5.878, 7.903], [6.407, 9.289, 4.177], [8.006, 1.507, 0.606], [4.278, 5.441, 4.872], [4.816, 7.103, 8.101], [8.451, 9.901, 6.17], [1.49, 8.707, 3.697], [1.03, 0.318, 2.127], [9.108, 7.23, 5.605], [5.472, 0.915, 4.938], [8.25, 1.151, 4.454], [5.686, 9.214, 6.752], [4.43, 2.677, 6.541], [3.814, 6.624, 2.291], [0.992, 1.029, 10.351], [3.594, 10.552, 3.489], [3.519, 1.763, 9.345], [1.489, 10.668, 8.12], [8.153, 8.002, 1.348], [5.501, 8.366, 1.517], [1.853, 8.017, 9.023], [6.412, 6.641, 6.003], [10.464, 5.537, 3.32], [7.046, 2.791, 6.078], [9.56, 10.275, 0.6], [5.714, 2.958, 9.791], [10.639, 6.64, 10.103], [3.994, 4.282, 0.583], [3.89, 8.239, 4.796], [5.337, 1.911, 1.275], [2.911, 9.038, 1.236], [7.653, 5.985, 3.316], [2.795, 2.04, 1.226], [0.29, 2.841, 4.083], [7.042, 9.833, 10.626], [9.143, 9.888, 3.22], [3.944, 4.177, 8.421], [8.677, 4.686, 5.463], [0.151, 8.105, 1.37], [7.126, 5.019, 8.335], [7.06, 4.363, 0.76], [5.394, 3.248, 4.03], [0.245, 2.725, 1.551], [6.646, 7.093, 10.306], [2.109, 3.959, 5.753], [3.596, 10.585, 6.517], [9.681, 2.357, 6.294], [2.501, 4.277, 3.255], [9.372, 5.339, 1.041], [1.433, 2.671, 7.739], [1.246, 0.67, 5.636], [1.726, 8.776, 6.246], [10.239, 8.52, 8.096], [1.33, 5.224, 1.332], [1.603, 5.56, 7.899]], "Si": [[5.577, 2.515, 5.444], [2.248, 7.993, 4.893], [1.977, 10.345, 6.597], [2.764, 5.057, 4.729], [6.048, 7.683, 7.205], [8.284, 0.119, 10.535], [3.973, 7.846, 1.193], [1.273, 1.559, 1.088], [6.819, 8.346, 0.529]], "Ti": [[4.818, 9.947, 4.847], [8.026, 5.697, 6.912], [0.476, 6.794, 8.415], [0.649, 2.414, 5.816]], "Y": [[8.013, 1.019, 7.175], [5.249, 5.321, 9.723], [8.494, 5.926, 9.928], [0.44, 9.479, 9.823], [5.628, 6.8, 3.946], [9.477, 1.327, 2.603], [4.168, 1.863, 3.038]]}}, "run_times": ["melt and quench on the learned potential PET-MAD-S 1.6 (with VASP's single points, to correct its pressure), 6 runs (99 to 101 atoms): 5,251 to 7,307 s each on 4 vCPUs (AMD EPYC).", "r²SCAN+rVV10 relaxation in VASP, 6 runs (99 to 101 atoms): 354 to 917 s each on 16 vCPUs (AMD EPYC, Intel Xeon).", "r²SCAN response to a field in VASP, 4 runs (99 to 101 atoms): 1,406 to 2,520 s each on 16 vCPUs (AMD EPYC).", "r²SCAN+rVV10 force constants in VASP, 4 runs (99 to 101 atoms): 640 to 948 s each on 16 vCPUs (AMD EPYC, Intel Xeon).", "r²SCAN+rVV10 elastic constants in VASP, 6 runs (99 to 101 atoms): 921 to 1,414 s each on 16 vCPUs (AMD EPYC).", "HSE06 levels in VASP, 4 runs (99 to 101 atoms): 162 to 415 s each on 16 vCPUs (AMD EPYC, Intel Xeon).", "r²SCAN optical spectrum in VASP, 4 runs (99 to 101 atoms): 536 to 1,334 s each on 16 vCPUs (AMD EPYC, Intel Xeon)."]}